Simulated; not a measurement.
{"formula": "Cu2ScO4", "space_group": "C2/c", "property": "surface energy and band edges", "of": {"face": "(1 1 -1)", "terminations": ["O, with ScO at 0.24 Å beneath it as cut", "O, with O at 0.97 Å and 3 Cu at 1.10 Å beneath it as cut"]}, "method": {"name": "r²SCAN on a slab, with HSE06 for the band edges that are marked so", "program": "dft", "known_error": "Magnets with a gap are untested, and on ten faces of other crystals ionisation energies were on average 0.8 eV too low in r²SCAN and 0.4 eV off in HSE06, and up to 1.7 and 1.1 too low."}, "notes": ["The slab was started in the crystal's magnetic order, and no other was tried at the face.", "The band edges are the crystal's own, and leave out the face's states in the gap, which either side may hold.", "The moments are sizes, for each element's outermost atoms, however deep those lie. Each is within a sphere whose radius is about 0.4 of its atom's shortest bond, so a change in that bond at the face changes the value by that alone.", "The cut breaks 13.5 Sc–O (2.20 to 2.32 Å) and 6.8 Cu–O (1.82 to 1.85 Å) bonds per nm², for the two new faces together.", "The slab's two sides differ, so its energy and stress are their means, and any pair of numbers is in the order of the terminations.", "The slab's atoms weren't shaken in DFT, so any distortion that orders the orbitals at the face may have been missed. In our tests with a U on six faces whose ions have a choice of orbitals, shaking lowered two surface energies, by 12 and 23%.", "The slab is bare and stoichiometric. A learned potential (PET-OMat) chose its cut and starting positions, from which r²SCAN relaxed it, with its middle held. A reconstruction may have been missed.", "The remaining notes are on the crystal's structure and ground state.", "r²SCAN can choose the wrong magnetic order, or give one to a crystal that really has none."], "caution": "The crystal's structure or ground state is in some doubt; see the notes after the results.", "structure": {"cell": {"a": 7.529, "b": 9.366, "c": 5.391, "beta": 133.38}, "sites": [["Cu", "4a", 0, 0, 0], ["Cu", "4c", 0.25, 0.25, 0], ["Sc", "4e", 0, 0.3735, 0.25], ["O", "8f", 0.1613, 0.1799, 0.2172], ["O", "8f", 0.1965, 0.4262, 0.0949]], "relaxed_in": "r²SCAN", "starting_structure": "a calculated one from the Materials Project", "slab": {"atoms": 140, "thickness_A": 23.3, "surface_cell": {"a": 5.48, "b": 10.81, "gamma": 88.9}}}, "values": {"mean_surface_energy_J_per_m2": 1.46, "ionisation_energy_eV": [5.52, 6.93], "electron_affinity_eV": [5.06, 6.47], "ionisation_energy_hse06_eV": [6.75, 8.33], "electron_affinity_hse06_eV": [4.83, 6.41], "filled_surface_states_above_valence_top_eV": 0.25, "mean_tensile_surface_stress_averaged_over_directions_N_per_m": 1.4, "outer_atoms_move_out_from_slab_middle_A": [{"O": -0.08}, {"O": -0.11}], "moment_within_spheres_of_topmost_atoms_μB": [{"Cu": 0.55}, {"Cu": {"least": 0.01, "greatest": 0.5}}], "their_moment_within_spheres_in_the_crystal_μB": [{"Cu": 0.57}, {"Cu": {"least": 0, "greatest": 0.57}}]}, "ground_state": {"method": "r²SCAN", "program": "dft", "energy_above_hull_meV_per_atom": 4, "magnetic_order": "antiferromagnetic"}, "notes_on_the_results": {"notes": ["The remaining notes are on the crystal's structure and ground state.", "Without a U, the gap in r²SCAN of a compound with moments on an open d shell can be several times too narrow."]}, "run_times": {"this_property": ["The learned potential PET-OMat, first guess at the structure, which DFT may not use (28 atoms): 10 s on 4 vCPUs (Intel Xeon).", "The learned potential PET-OMat, screening and relaxations of candidate slabs, 4 runs: from 1.7 min (at most 96 atoms, 1 face) to 4.0 min (at most 191 atoms, 6 faces) on 16 vCPUs, summing to 11 min.", "r²SCAN single point, 12 runs (spin-polarised): from 33 s (28 atoms, 144 k-points) to 17 min (140 atoms, 18 k-points, cell with vacuum) on 16 vCPUs, summing to 1.8 h.", "r²SCAN single point (140 atoms, 55 k-points, spin-polarised, cell with vacuum): 10 min on 32 vCPUs (AMD EPYC).", "r²SCAN single point, 2 runs (spin-polarised): 4 s (28 atoms, 135 k-points) and 10 s (140 atoms, 9 k-points, cell with vacuum) on one H100 GPU.", "r²SCAN single point, 2 runs (spin-polarised): 2.6 min (28 atoms, 770 k-points) and 5.5 min (140 atoms, 9 k-points, cell with vacuum) on 16 vCPUs (AMD EPYC).", "r²SCAN single point (28 atoms, 144 k-points, spin-polarised): 97 s on 4 vCPUs (Intel Xeon 6975P-C).", "r²SCAN relaxation in a fixed cell (140 atoms, 6 k-points, spin-polarised, cell with vacuum, 7 steps): 12 min on 16 vCPUs (Intel Xeon).", "r²SCAN relaxation in a fixed cell (140 atoms, 6 k-points, spin-polarised, cell with vacuum, 10 steps): 22 s on one H100 GPU.", "r²SCAN relaxation in a fixed cell, 6 runs (spin-polarised, cell with vacuum): from 3.9 min (84 atoms, 15 k-points, 8 steps) to 18 min (224 atoms, 6 k-points, 7 steps) on 16 vCPUs (AMD EPYC), summing to 54 min.", "r²SCAN relaxation in a fixed cell (224 atoms, 6 k-points, spin-polarised, cell with vacuum, 6 steps): 8.3 min on 32 vCPUs (AMD EPYC).", "r²SCAN single point with band energies, 6 runs (spin-polarised): from 10 s (28 atoms, 32 k-points, bands at 1 k-point) to 36 min (224 atoms, 9 k-points, bands at 14 k-points, cell with vacuum) on 16 vCPUs, summing to 1.7 h.", "HSE06 single point with band energies (28 atoms, 32 k-points, bands at 5 k-points, spin-polarised): 1.9 min on 16 vCPUs (AMD EPYC).", "HSE06 single point (84 atoms, 6 k-points, spin-polarised, cell with vacuum): 14 min on 16 vCPUs (AMD EPYC).", "HSE06 single point (84 atoms, 8 k-points, spin-polarised, cell with vacuum): 20 min on 32 vCPUs (AMD EPYC).", "Together these used 104 vCPU-hours and 35 s of an H100.", "These runs were for 5 cuts of its faces together."]}}